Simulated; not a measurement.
{"formula": "RbBi2F8", "space_group": "C2/m", "property": "plasma frequency and Fermi velocity", "method": {"name": "r²SCAN", "program": "The DFT code and BoltzTraP2 26.3.1", "known_error": "In our tests on 28 metals, its plasma frequencies missed the measured ones by 13% in the median and were mostly too high, most of all in the magnets Fe and FeSn, at 1.7 and 2.6 times the measured."}, "notes": ["BoltzTraP2 interpolated the bands from 1008 irreducible k-points. The sums over the Fermi surface are at 300 K, without spin–orbit coupling. The plasma frequency is Drude's, unscreened. All electrons are taken to have one mean free path λ, which isn't calculated. Correlations that make electrons heavier are left out."], "caution": "The crystal's structure or ground state is in some doubt; see the notes after the results.", "values": {"plasma_frequency_eV": 1.7, "rms_fermi_velocity_1e5_m_per_s": 2.68, "resistivity_times_mean_free_path_1e-16_ohm_m2": 47.7, "lowest_plasma_frequency_eV": 1.0, "highest_plasma_frequency_eV": 2.46, "resistivity_times_mean_free_path_along_best_axis_1e-16_ohm_m2": 23.2, "resistivity_times_mean_free_path_along_worst_axis_1e-16_ohm_m2": 125}, "structure": {"cell": {"a": 7.104, "b": 10.858, "c": 4.397, "beta": 98.2}, "sites": [["Rb", "2a", 0, 0, 0], ["Bi", "4h", 0, 0.3235, 0.5], ["F", "4g", 0, 0.2699, 0], ["F", "4i", 0.4096, 0, 0.238], ["F", "8j", 0.1903, 0.1443, 0.5578]], "relaxed_in": "r²SCAN", "starting_structure": "a calculated one from the Alexandria database"}, "ground_state": {"method": "r²SCAN", "program": "dft", "energy_above_hull_meV_per_atom": 49, "magnetic_order": "none"}, "notes_on_the_results": {"notes": ["The plasma frequency is 2.46 eV at 2° from c, 1.25 along b and 1.00 at 2° from the normal to the bc plane, with a root mean square of 1.70. On their own k-mesh, these sums have 0.23 states per eV and atom at the Fermi level.", "The resistivity times λ is 23.2 × 10⁻¹⁶ Ω m² along c, 83.9 along b and 125 normal to the bc plane, with a harmonic mean of 47.7.", "The remaining notes are on the crystal's structure and ground state.", "The ground state's Fermi level lies about 0.7 eV below a gap of about 4.8 eV, with 1 hole between them for every 11 atoms.", "By the formula's charges, its Bi has a partly filled s shell, so in the real crystal those ions may split into two valences and open a gap. In our tests BaBiO₃, SrBiO₃ and BiO₂ were metals with one Bi site, but had gaps in lower forms with two."]}, "run_times": {"this_property": ["r²SCAN single point with band energies, 5 runs (11 atoms, 288 k-points): from 8 s (bands at 320 k-points) to 39 s (bands at 1,008 k-points) on 16 vCPUs, summing to 87 s.", "BoltzTraP2, band interpolation and Boltzmann transport, 3 runs (11 atoms, 2 bands): from 2 s (144 irreducible k-points) to 5 s (1,008 irreducible k-points) on 4 vCPUs (AMD EPYC), summing to 9 s.", "Together these used 24 vCPU-minutes."]}}